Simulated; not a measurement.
{"formula": "Y4Co7Si6", "space_group": "Im-3m", "property": "magnetic ground state among collinear orders", "method": {"name": "r²SCAN", "program": "dft", "known_error": "On metals of V to Ni other than oxides and halides in our tests, it told rightly whether a magnet has a net moment or is an antiferromagnet in 82 of 96, made strong magnets' net moments 14% too large on average, and gave moments to 13 of 22 that have no magnetic order. Its competing phases and elements may have used any of our builds. Put on one zero, their energies agreed within 0.13 meV per atom in nine of ten, but about one magnetic run in fifty ended in another state."}, "notes": ["The moments are spins alone, and a site's is that within a sphere whose radius is about 0.4 of its atom's shortest bond.", "A label such as Co1 counts that element's sites, in the structure's order.", "The polarisation is averaged over about 0.1 eV.", "Moments that are too large can reverse the polarisation's sign, as they do in iron.", "r²SCAN puts the magnetic metals Cr, Fe and Co too low in energy beside many of their compounds, so one that has been made can seem unstable, most of all where that element is among its competing phases.", "In our tests r²SCAN made most magnetic metals' net moments too large, a few by over half. A weak moment can be several times too large, and even a large one may not be real."], "caution": "Some of these results are doubtful; see the notes after them.", "structure": {"cell": {"a": 8.004}, "sites": [["Y", "8c", 0.25, 0.25, 0.25], ["Co", "2a", 0, 0, 0], ["Co", "12d", 0.25, 0, 0.5], ["Si", "12e", 0.3443, 0, 0]], "relaxed_in": "r²SCAN", "starting_structure": "a guess, made by putting other elements into a known structure and scaling its cell"}, "values": {"magnetic_order": "ferromagnetic", "kind_of_order_is_decided_in_this_method": true, "net_moment_μB_per_formula_unit": 0.49, "magnetisation_T": 0.022, "site_moments_μB": {"Co1": 1.58, "Co2": -0.21}, "spin_polarisation_at_fermi_level_percent": 22, "list_of_orders": [{"order": "parallel spins", "energy_meV_per_magnetic_atom": 0}, {"order": "spins opposed in 1/4 of the Co1–Co1 pairs at 6.93 Å", "energy_meV_per_magnetic_atom": 16.2}, {"order": "spins opposed in all of the Co1–Co1 pairs at 6.93 Å", "energy_meV_per_magnetic_atom": 25}, {"order": "spins opposed in half of the Co1–Co1 pairs at 6.93 Å", "energy_meV_per_magnetic_atom": 37}]}, "ground_state": {"method": "r²SCAN", "program": "dft", "energy_above_hull_meV_per_atom": 136}, "notes_on_the_results": {"notes": ["By their coarse meshes of k-points, the list's energies can be several meV off.", "This is the lowest state found from five collinear starts. The list's distances and energies, per magnetic atom, are from rougher runs with fewer k-points, on the structure relaxed from parallel spins. With the full k-points, and relaxed only where that promised a gain, the best other state of short period (spins opposed in all of the pairs at 6.93 Å) lies 23 meV per magnetic atom higher. An order that turns over less often, as with two layers up and two down, or unevenly, as with one spin in four, lies closer to parallel spins, at +17.8 meV per magnetic atom with the full k-points, but isn't counted as the best other state. The list leaves out the state without moments, which lies at +217. The atoms that count as magnetic here are 1/7 of the Co.", "It isn't a half-metal: the majority spin has a gap of 0.07 eV, but the Fermi level lies 0.30 eV below it."]}}